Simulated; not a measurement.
{"formula": "Mg4Pt2Au3", "space_group": "C2/m", "property": "relaxed structure and formation energy", "method": {"name": "r²SCAN", "program": "our DFT code", "known_error": "On alloys and other crystals with few anions or none in our tests, it missed measured formation enthalpies by 0.05 eV per atom and volumes by 1.5% on average. Its competing phases and elements may have used any of our builds. Put on one zero, their energies agreed within 0.13 meV per atom in nine of ten, but about one magnetic run in fifty ended in another state."}, "notes": ["A learned potential took the relaxation's first steps, and DFT finished it. No distortion of lower symmetry was looked for, except any that an order of spins or orbitals brings, so the crystal may be unstable against one.", "The values with spin–orbit coupling rest on a further run, with no atom moved. All the others leave it out. In our tests on six compounds, our DFT code and VASP differed by 0.01 eV per atom on average in the coupling's effect on the formation energy.", "The hull is built from a list of measured and predicted phases of these elements, in the same method. Most of those were relaxed by a learned potential and then loosely by DFT, which in a few left the potential's cell as it was.", "In our tests the cohesive energies of 22 transition metals missed by 0.4 eV per atom on average, and a compound carries its elements' errors in proportion.", "The states at the Fermi level are averaged over about 0.1 eV.", "A label such as Mg1 counts that element's sites, in the structure's order.", "The formation energy is relative to hcp Mg, fcc Pt and fcc Au.", "Our list of phases has no other structure of this formula, so none was compared."], "values": {"formation_energy_eV_per_atom": -0.654, "energy_above_hull_meV_per_atom": 47, "cohesive_energy_eV_per_atom": 3.82, "band_gap_eV": 0.0, "states_at_fermi_level_per_eV_per_atom": 0.24, "unenhanced_sommerfeld_coefficient_mJ_per_K2_per_mol_of_atoms": 0.56, "density_g_per_cm3": 12.02, "volume_Å3_per_atom": 16.55, "magnetic_order": "none", "formation_energy_with_spin_orbit_eV_per_atom": -0.643, "band_gap_with_spin_orbit_eV": 0.0, "states_at_fermi_level_with_spin_orbit_per_eV_per_atom": 0.24, "dimensions_of_bonding": 3, "is_polar": false, "nearest_neighbours_Å": {"Mg–Au": 2.72, "Mg–Pt": 2.74}, "neighbours": {"Mg1": "6 Au at 2.72 to 2.98 Å, 3 Pt (2 at 2.78 and 1 at 2.91 Å) and 3 Mg (1 at 2.97 and 2 at 3.00 Å) [cuboctahedron]", "Mg2": "4 Pt (2 at 2.74, 1 at 2.76 and 1 at 2.85 Å), 4 Au (1 at 2.76, 2 at 2.77 and 1 at 2.85 Å) and 4 Mg (2 at 2.98 and 2 at 3.00 Å) [cuboctahedron]", "Pt": "7 Mg at 2.74 to 2.91 Å and 5 Au (2 at 2.94, 2 at 2.95 and 1 at 3.09 Å) [cuboctahedron]", "Au1": "8 Mg (4 at 2.77, 2 at 2.83 and 2 at 2.85 Å) and 4 Pt at 2.94 Å [cuboctahedron]", "Au2": "6 Mg at 2.72 to 2.98 Å, 3 Au (1 at 2.79 and 2 at 2.94 Å) and 3 Pt (2 at 2.95 and 1 at 3.09 Å) [cuboctahedron]"}, "lowest_mixture_of_other_formulas": [{"formula": "Mg2Au3", "space_group": "I4/mmm", "share_of_atoms": 0.556, "formation_energy_eV_per_atom": -0.533, "structure_is_from": "Alexandria"}, {"formula": "MgPt", "space_group": "P4/mmm", "share_of_atoms": 0.444, "formation_energy_eV_per_atom": -0.912, "structure_is_by_analogy": true}], "energy_above_that_mixture_meV_per_atom": 47}, "structure": {"cell": {"a": 8.599, "b": 4.115, "c": 8.612, "beta": 102.11}, "sites": [["Mg", "4i", 0.0163, 0, 0.3316], ["Mg", "4i", 0.3365, 0, 0.1105], ["Pt", "4i", 0.3265, 0, 0.7879], ["Au", "2a", 0, 0, 0], ["Au", "4i", 0.3375, 0, 0.4316]], "relaxed_in": "r²SCAN", "before_relaxation": {"source": "a calculated one from the Alexandria database", "space_group": "C2/m", "cell": {"a": 8.667, "b": 4.151, "c": 8.703, "beta": 101.97}, "sites": [["Mg", "4i", 0.0158, 0, 0.3314], ["Mg", "4i", 0.3363, 0, 0.1102], ["Pt", "4i", 0.3266, 0, 0.788], ["Au", "2a", 0, 0, 0], ["Au", "4i", 0.3371, 0, 0.4319]]}}, "notes_on_the_results": {"notes": ["No lower state came from starting with parallel spins."]}, "run_times": {"relaxation_and_ground_state": ["The learned potential PET-MAD, first guess at the structure, which DFT may not use (9 atoms): 10 s on 4 vCPUs (Intel Xeon).", "Our DFT code, r²SCAN single point, 2 runs (9 atoms): 18 s (72 k-points, spin-polarised) and 19 s (240 k-points, light settings) on 4 vCPUs (AMD EPYC).", "Our DFT code, r²SCAN single point, 3 runs (9 atoms): from 9 s (240 k-points, spin-polarised, light settings) to 13 s (576 k-points) on 16 vCPUs (AMD EPYC), summing to 32 s.", "Our DFT code, r²SCAN relaxation, 2 runs (9 atoms, 5 steps): 11 s (288 k-points) and 21 s (576 k-points) on 16 vCPUs (AMD EPYC).", "Our DFT code, r²SCAN single point with band energies (9 atoms, 300 k-points, bands at 390 k-points): 19 s on 16 vCPUs (AMD EPYC).", "Our DFT code, r²SCAN single point with density of states (9 atoms, 144 k-points, 1,152-point k-mesh for the density of states): 12 s on 16 vCPUs (AMD EPYC).", "Our DFT code, r²SCAN+SOC single point with density of states (9 atoms, 144 k-points, 1,152-point k-mesh for the density of states): 50 s on 16 vCPUs (AMD EPYC).", "Together these used 42 vCPU-minutes."]}}